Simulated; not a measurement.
{"formula": "Ra2PdH6", "space_group": "Cmce", "property": "relaxed structure and formation energy", "method": {"name": "r²SCAN", "program": "dft", "known_error": "On compounds other than oxides and halides in our tests, it missed measured formation enthalpies by 0.06 eV per atom and volumes by 1.6% on average."}, "notes": ["A learned potential took the relaxation's first steps, and DFT finished it. No distortion of lower symmetry was looked for, except any that an order of spins or orbitals brings, so the crystal may be unstable against one.", "The values with spin–orbit coupling rest on a further run, with no atom moved. All the others leave it out.", "The hull is built from a list of measured and predicted phases of these elements, in the same method. Most of those were relaxed by a learned potential and then loosely by DFT, which in a few left the potential's cell as it was.", "In our tests the cohesive energies of 22 transition metals missed by 0.4 eV per atom on average, and a compound carries its elements' errors in proportion.", "The formation energy leaves out zero-point energy, which matters with so much hydrogen.", "A label such as H1 counts that element's sites, in the structure's order.", "Through its 12 H, Ra shares faces with 5 Ra, edges with 4 Ra and 4 Pd, and corners with 8 Ra. Through its 4 H, Pd shares edges with 8 Ra.", "The formation energy is relative to bcc Ra, fcc Pd (ferromagnetic in r²SCAN, unlike the real metal; the moments lower that metal by about 10 meV per Pd atom) and H₂ molecules.", "Our list of phases has no other structure of this formula, so none was compared.", "Nearly all the compounds of Ra from which the hull is built are copies of like elements' compounds, so a missing competing phase is likelier than usual.", "Radium has no stable isotope, so this crystal is radioactive.", "The gap in r²SCAN is typically 20 to 30% too narrow, by our tests."], "structure": {"cell": {"a": 15.059, "b": 6.15, "c": 6.154}, "sites": [["Ra", "8d", 0.3587, 0, 0], ["Pd", "4a", 0, 0, 0], ["H", "8d", 0.1099, 0, 0], ["H", "8e", 0.25, 0.2501, 0.25], ["H", "8f", 0, 0.1909, 0.1913]], "relaxed_in": "r²SCAN", "before_relaxation": {"source": "a guess, made by putting other elements into another crystal's structure, with its cell estimated from like compounds, by learned potentials and a fit to DFT's volumes", "space_group": "Cmce", "cell": {"a": 15.181, "b": 6.126, "c": 6.138}, "sites": [["Ra", "8d", 0.3604, 0, 0], ["Pd", "4a", 0, 0, 0], ["H", "8d", 0.1091, 0, 0], ["H", "8e", 0.25, 0.2501, 0.25], ["H", "8f", 0, 0.1948, 0.192]]}}, "values": {"formation_energy_eV_per_atom": -0.509, "energy_above_hull_meV_per_atom": 0, "cohesive_energy_eV_per_atom": 2.85, "band_gap_eV": 2.14, "gap_is_direct": false, "least_direct_gap_eV": 2.16, "density_g_per_cm3": 6.58, "volume_Å3_per_atom": 15.83, "magnetic_order": "none", "formation_energy_with_spin_orbit_eV_per_atom": -0.51, "band_gap_with_spin_orbit_eV": 2.12, "least_direct_gap_with_spin_orbit_eV": 2.14, "dimensions_of_bonding": 3, "is_polar": false, "nearest_neighbours_Å": {"Pd–H": 1.65, "Ra–H": 2.72}, "neighbours": {"Ra": "12 H (4 at 2.72 and 8 at 3.08 to 3.11 Å) [distorted RaH₁₂ cuboctahedron]", "Pd": "4 H (2 at 1.65 and 2 at 1.66 Å) [PdH₄ square]", "H1": "1 Pd at 1.65 Å and 4 Ra at 3.11 Å", "H2": "4 Ra at 2.72 Å", "H3": "1 Pd at 1.66 Å and 4 Ra (2 at 3.08 and 2 at 3.09 Å)"}, "shortest_distances_of_other_pairs_Å": {"Ra–Pd": 3.74}, "lowest_mixture_of_other_formulas": [{"formula": "RaPdH3", "space_group": "I4/mcm", "share_of_atoms": 0.556, "formation_energy_eV_per_atom": -0.487, "structure_is_by_analogy": true}, {"formula": "RaH2", "space_group": "Pnma", "share_of_atoms": 0.333, "formation_energy_eV_per_atom": -0.536, "structure_is_by_analogy": true}, {"formula": "H2", "share_of_atoms": 0.111}], "energy_above_that_mixture_meV_per_atom": -60}, "notes_on_the_results": {"notes": ["The relaxed crystal is itself among the listed phases, one built by analogy with a form of Ba₂PtH₆.", "No moments survive from a start with parallel spins.", "The band gap is indirect, from a point near k = (1, 0.41, 0) to a point near k = (1, 0, 0.43). The least direct gap lies at a point near k = (1, 0, 0.43). Here k is in the reciprocal axes of the conventional cell."]}, "run_times": {"relaxation_and_ground_state": ["The learned potential PET-MAD, first guess at the structure, which DFT may not use (18 atoms): 10 s on 4 vCPUs (AMD EPYC).", "r²SCAN single point, 3 runs (18 atoms): from 17 s (24 k-points) to 45 s (144 k-points) on 4 vCPUs (Intel Xeon), summing to 1.7 min.", "r²SCAN relaxation (18 atoms, 36 k-points, 6 steps): 98 s on 4 vCPUs (Intel Xeon).", "r²SCAN single point with band energies (18 atoms, 36 k-points, bands at 65 k-points): 16 s on 16 vCPUs (Intel Xeon).", "r²SCAN single point with band energies, 3 runs (18 atoms, 36 k-points): from 22 s (bands at 7 k-points) to 33 s (bands at 34 k-points) on 4 vCPUs (Intel Xeon), summing to 81 s.", "r²SCAN+SOC single point with band energies (18 atoms, 24 k-points, bands at 14 k-points): 62 s on 16 vCPUs (Intel Xeon).", "Together these used 40 vCPU-minutes."]}}